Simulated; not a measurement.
{"material": "Sc₃CoC₄ on diamond(110)", "family": "contacts to diamond", "design": {"semiconductor": "diamond", "face": "(110)", "contact": "Sc3CoC4", "termination": null}, "name": "Sc₃CoC₄ on diamond(110)", "semiconductor": "diamond", "semiconductor_face": "(110)", "contact": "Sc3CoC4", "contact_structure": "relaxed from COD 4109719", "contact_space_group": "Immm", "spin": "none, so any magnetic order is left out", "terminating_element": null, "segregated_element": null, "method": "Periodic cells of alternating semiconductor and contact, each with two interfaces and its own orientation of the contact, which takes the strain. The learned potential PET-MAD chose each cell's endings and arrangement. Our DFT code then relaxed all but the semiconductor's middle in r²SCAN (PAW, 480 eV). A barrier joins r²SCAN's Fermi level to the bulk's HSE06 band edges through the electrostatic potential in that middle, with spin–orbit coupling in the valence edge. It and the interface energy are means of the cell's two interfaces. The interface energy is against the bulk semiconductor and the strained contact, whose strain energy is the learned potential's, at the chemical potentials given, which are in the middle of any range that is left free, and against the pure element for any added atoms. That with no reservoir has each cell at the potentials that favour it least, of those that the two crystals allow. A relaxation has settled once its forces are under 0.12 eV/Å and the next step promises under 0.03 eV, or once they are under 0.35 eV/Å and two steps have gained under 0.03 eV.", "check_against_measurements": {"summary": "This method failed its comparison with measurements on such contacts. Against published hole barriers of 38 contacts on bare or terminated diamond, it was 0.62 eV off (root mean square), and 0.31 eV too high on average. The difference between two contacts or terminations was 0.66 eV off, which ties with the 0.67 eV of predicting none. Compounds and interface energies are unchecked. That comparison came before terminated faces were made to keep their order, and a rerun of most of those cases was no better. The calculated gap is 5.30 eV, against a measured 5.47 (as quoted by Baumann and Nemanich, Journal of Applied Physics 83, 2072, 1998). So these values are this method's, and aren't known to be a real contact's.", "properties": {}}, "notes": ["with one cell, the barrier is that of the arrangement found, and another search could give a different one", "every interface is clean and at 0 K; the search lets the outer 3 to 4 Å of each crystal mix, which for a reactive metal can take up most or all of the contact, as that may be only 11 Å thick", "the search is short and can miss the lowest arrangement, and the barriers have no image lowering or band bending", "the k-mesh is shifted to leave out the zone's centre, so states at a band's very edge aren't sampled; a negative barrier means that the Fermi level lies in the band, and its size is rough", "VASP supplied the band edges' small steps from the k-mesh to the true extrema, and the spin–orbit shift"], "electron_barrier_eV": 4.37, "hole_barrier_eV": 0.93, "hse06_band_gap_eV": 5.3, "interface_energy_J_per_m2": 3.37, "interface_energy_with_no_reservoir_J_per_m2": 4.1, "values_are": "means over the cells", "cells_without_a_result": 0, "barrier_standard_error_eV": 0.14, "barrier_standard_error_is": "from the 0.14 eV by which such a contact's cells usually scatter", "chemical_potentials_against_the_elements_eV": {"C": 0.0, "Sc": -0.81, "Co": -2.44}, "cells": [{"contact_face": "(101)", "contact_strains_percent": [1.0, -0.5], "area_angstrom2": 53.8, "formula": "C168Co6Sc24", "electron_barrier_eV": 4.37, "hole_barrier_eV": 0.93, "interface_energy_J_per_m2": 3.37, "k_mesh": [6, 2, 1], "largest_force_eV_per_angstrom": 0.238, "relaxation_settled": true, "thickest_mixed_layer_angstrom": 0.0, "contact_atoms": 54, "contact_atoms_over_3.6_angstrom_from_the_semiconductors": 32, "structure_from_the_learned_potential": {"lattice_angstrom": [[2.518, 3.561, 0.0], [-10.071, 7.121, 0.0], [-2.274, -0.539, 27.36]], "species": ["Sc", "Sc", "C", "C", "C", "C", "Co", "Co", "C", "C", "C", "C", "Sc", "Sc", "Sc", "Sc", "Sc", "Sc", "C", "C", "C", "C", "C", "C", "C", "C", "C", "C", "C", "C", "C", "C", "C", "C", "C", "C", "C", "C", "C", "C", "C", "C", "C", "C", "C", "C", "C", "C", "C", "C", "C", "C", "C", "C", "C", "C", "C", "C", "C", "C", "C", "C", "C", "C", "C", "C", "C", "C", "C", "C", "C", "C", "C", "C", "C", "C", "C", "C", "C", "C", "C", "C", "C", "C", "C", "C", "C", "C", "C", "C", "C", "C", "C", "C", "C", "C", "C", "C", "C", "C", "C", "C", "C", "C", "C", "C", "C", "C", "C", "C", "C", "C", "C", "C", "C", "C", "C", "C", "C", "C", "C", "C", "C", "C", "C", "C", "C", "C", "C", "C", "C", "C", "C", "C", "C", "C", "C", "C", "C", "C", "C", "C", "C", "C", "C", "C", "C", "C", "C", "C", "C", "C", "C", "C", "C", "C", "C", "C", "C", "C", "C", "C", "Sc", "Sc", "Sc", "Sc", "Sc", "Sc", "C", "C", "C", "C", "Co", "Co", "C", "C", "C", "C", "Sc", "Sc", "Sc", "Sc", "Sc", "Sc", "C", "C", "C", "C", "Co", "Co", "C", "C", "C", "C", "Sc", "Sc", "Sc", "Sc"], "cartesian_positions_angstrom": [[-4.667, 3.515, -11.505], [-8.509, 8.836, -11.373], [-4.319, 7.639, -10.798], [-5.995, 5.286, -10.748], [0.292, 3.562, -10.633], [-0.557, 2.37, -10.632], [-6.362, 7.262, -10.515], [-2.521, 2.01, -10.441], [-2.85, 4.125, -10.185], [-8.409, 6.89, -10.078], [-1.999, 5.26, -10.108], [-6.7, 9.286, -10.046], [-4.218, 5.887, -9.286], [-0.453, 0.479, -9.013], [-7.301, 5.166, -8.792], [-1.074, 3.629, -8.637], [-3.926, 3.206, -8.491], [-7.563, 8.037, -8.333], [-3.805, 5.325, -6.954], [-1.252, 1.829, -6.95], [-7.54, 9.808, -6.936], [-5.031, 6.184, -6.927], [-0.001, 2.656, -6.915], [1.231, 1.844, -6.907], [-2.507, 2.654, -6.901], [-1.269, 5.337, -6.89], [-6.245, 8.968, -6.886], [-7.523, 6.22, -6.868], [-2.576, 6.154, -6.854], [-6.27, 5.383, -6.856], [1.257, 4.446, -5.699], [-10.072, 7.14, -5.693], [-5.021, 7.14, -5.681], [-3.798, 4.402, -5.674], [0.0, 3.584, -5.671], [-1.264, 4.443, -5.665], [-2.522, 3.555, -5.652], [-8.813, 8.019, -5.67], [-7.534, 7.166, -5.657], [-3.768, 7.998, -5.662], [-6.269, 8.025, -5.66], [-2.544, 7.106, -5.651], [-5.033, 6.228, -4.41], [-1.252, 1.78, -4.417], [-0.004, 2.68, -4.412], [-3.783, 5.332, -4.416], [-6.288, 8.909, -4.402], [-7.555, 9.791, -4.412], [-2.515, 2.667, -4.401], [1.251, 1.782, -4.407], [-7.544, 6.243, -4.399], [-2.526, 6.227, -4.399], [-1.267, 5.341, -4.398], [-6.291, 5.345, -4.406], [-7.553, 7.121, -3.147], [-6.294, 8.011, -3.147], [-2.518, 7.121, -3.147], [-3.777, 4.451, -3.147], [-5.036, 7.121, -3.147], [-3.777, 8.011, -3.147], [-2.518, 3.561, -3.147], [-1.259, 4.451, -3.147], [-7.553, 10.682, -3.147], [-8.812, 8.011, -3.147], [0.0, 3.561, -3.147], [-1.259, 0.89, -3.147], [-6.294, 8.902, -1.888], [-7.553, 6.231, -1.888], [-3.777, 5.341, -1.888], [-2.518, 6.231, -1.888], [-6.294, 5.341, -1.888], [-5.036, 6.231, -1.888], [-1.259, 5.341, -1.888], [-2.518, 2.67, -1.888], [-8.812, 8.902, -1.888], [-7.553, 9.792, -1.888], [-1.259, 1.78, -1.888], [0.0, 2.67, -1.888], [-7.553, 7.121, -0.629], [-6.294, 8.011, -0.629], [-2.518, 7.121, -0.629], [-3.777, 4.451, -0.629], [-5.036, 7.121, -0.629], [-3.777, 8.011, -0.629], [-2.518, 3.561, -0.629], [-1.259, 4.451, -0.629], [-7.553, 10.682, -0.629], [-8.812, 8.011, -0.629], [0.0, 3.561, -0.629], [1.259, 4.451, -0.629], [-6.294, 8.902, 0.629], [-7.553, 6.231, 0.629], [-3.777, 5.341, 0.629], [-2.518, 6.231, 0.629], [-6.294, 5.341, 0.629], [-5.036, 6.231, 0.629], [-1.259, 5.341, 0.629], [-2.518, 2.67, 0.629], [-8.812, 8.902, 0.629], [-7.553, 9.792, 0.629], [-1.259, 1.78, 0.629], [0.0, 2.67, 0.629], [-7.553, 7.121, 1.888], [-6.294, 8.011, 1.888], [-2.518, 7.121, 1.888], [-3.777, 4.451, 1.888], [-5.036, 7.121, 1.888], [-3.777, 8.011, 1.888], [-2.518, 3.561, 1.888], [-1.259, 4.451, 1.888], [-7.553, 10.682, 1.888], [-8.812, 8.011, 1.888], [0.0, 3.561, 1.888], [1.259, 4.451, 1.888], [-6.294, 8.902, 3.147], [-7.553, 6.231, 3.147], [-3.777, 5.341, 3.147], [-2.518, 6.231, 3.147], [-6.294, 5.341, 3.147], [-5.036, 6.231, 3.147], [-1.259, 5.341, 3.147], [-2.518, 2.67, 3.147], [-8.812, 8.902, 3.147], [-7.553, 9.792, 3.147], [-1.259, 1.78, 3.147], [0.0, 2.67, 3.147], [-2.522, 7.107, 4.406], [-7.545, 7.128, 4.412], [-8.804, 8.027, 4.404], [-3.77, 8.017, 4.411], [-10.066, 7.128, 4.414], [-3.79, 4.444, 4.406], [-1.258, 4.444, 4.411], [-6.282, 8.022, 4.42], [0.003, 3.552, 4.413], [-2.522, 3.56, 4.419], [1.255, 4.45, 4.421], [-5.027, 7.126, 4.415], [-7.526, 6.244, 5.661], [-7.545, 9.801, 5.667], [-6.297, 5.362, 5.67], [-2.534, 6.192, 5.665], [-3.8, 5.331, 5.659], [1.266, 1.797, 5.678], [-6.271, 8.943, 5.684], [-1.26, 5.332, 5.67], [-0.001, 2.658, 5.678], [-5.048, 6.219, 5.688], [-2.525, 2.662, 5.699], [-1.263, 1.793, 5.702], [-7.492, 7.205, 6.86], [-3.801, 7.974, 6.864], [-2.548, 7.135, 6.873], [-8.798, 8.026, 6.904], [-3.829, 4.389, 6.891], [-0.009, 0.029, 6.907], [0.005, 3.584, 6.918], [-1.236, 4.385, 6.91], [-5.036, 7.169, 6.933], [-2.537, 3.544, 6.944], [1.255, 4.408, 6.954], [-6.257, 8.025, 6.964], [-2.521, 5.315, 8.344], [-8.664, 6.574, 8.492], [1.07, 2.599, 8.641], [-5.294, 4.616, 8.802], [-2.081, 2.182, 9.01], [-5.862, 7.456, 9.298], [-3.379, 4.058, 10.049], [-1.666, 6.451, 10.085], [-8.08, 8.082, 10.107], [-7.23, 9.218, 10.186], [-0.003, 0.65, 10.438], [-3.715, 6.083, 10.515], [0.55, 3.849, 10.636], [-0.3, 2.657, 10.637], [-4.084, 8.056, 10.759], [-5.758, 5.702, 10.807], [-1.568, 4.507, 11.374], [-7.929, 6.269, 11.507], [-8.498, 9.335, 12.079], [-4.626, 4.028, 12.06], [-1.384, 1.672, 12.611], [-5.16, 7.027, 12.644], [-1.0, 5.873, 13.255], [-7.344, 7.644, 13.299], [-6.516, 8.832, 13.295], [-2.666, 3.505, 13.256], [-2.993, 5.53, 13.633], [-9.358, 7.275, 13.725], [1.235, 3.369, 14.105], [-5.01, 5.158, 14.067], [-3.323, 7.532, 14.068], [0.382, 2.176, 14.106], [-0.898, 4.012, 14.75], [-7.195, 5.78, 14.724], [-7.724, 8.781, 15.306], [-3.851, 3.473, 15.286]]}, "structure_relaxed_in_r2scan": {"lattice_angstrom": [[2.518, 3.561, 0.0], [-10.071, 7.121, 0.0], [-2.113, -0.672, 27.424]], "species": ["Sc", "Sc", "C", "C", "C", "C", "Co", "Co", "C", "C", "C", "C", "Sc", "Sc", "Sc", "Sc", "Sc", "Sc", "C", "C", "C", "C", "C", "C", "C", "C", "C", "C", "C", "C", "C", "C", "C", "C", "C", "C", "C", "C", "C", "C", "C", "C", "C", "C", "C", "C", "C", "C", "C", "C", "C", "C", "C", "C", "C", "C", "C", "C", "C", "C", "C", "C", "C", "C", "C", "C", "C", "C", "C", "C", "C", "C", "C", "C", "C", "C", "C", "C", "C", "C", "C", "C", "C", "C", "C", "C", "C", "C", "C", "C", "C", "C", "C", "C", "C", "C", "C", "C", "C", "C", "C", "C", "C", "C", "C", "C", "C", "C", "C", "C", "C", "C", "C", "C", "C", "C", "C", "C", "C", "C", "C", "C", "C", "C", "C", "C", "C", "C", "C", "C", "C", "C", "C", "C", "C", "C", "C", "C", "C", "C", "C", "C", "C", "C", "C", "C", "C", "C", "C", "C", "C", "C", "C", "C", "C", "C", "C", "C", "C", "C", "C", "C", "Sc", "Sc", "Sc", "Sc", "Sc", "Sc", "C", "C", "C", "C", "Co", "Co", "C", "C", "C", "C", "Sc", "Sc", "Sc", "Sc", "Sc", "Sc", "C", "C", "C", "C", "Co", "Co", "C", "C", "C", "C", "Sc", "Sc", "Sc", "Sc"], "cartesian_positions_angstrom": [[-4.733, 3.574, -11.474], [-8.56, 8.875, -11.393], [-4.389, 7.705, -10.839], [-6.064, 5.365, -10.788], [0.241, 3.598, -10.663], [-0.619, 2.427, -10.679], [-6.404, 7.304, -10.491], [-2.567, 2.064, -10.415], [-2.879, 4.169, -10.145], [-8.458, 6.925, -10.093], [-2.027, 5.302, -10.086], [-6.741, 9.305, -10.073], [-4.244, 5.928, -9.315], [-0.475, 0.475, -9.092], [-7.353, 5.213, -8.85], [-1.085, 3.66, -8.621], [-3.935, 3.278, -8.433], [-7.584, 8.026, -8.323], [-3.805, 5.353, -6.954], [-1.246, 1.817, -6.929], [-7.543, 9.814, -6.926], [-5.033, 6.178, -6.88], [0.008, 2.627, -6.893], [1.242, 1.871, -6.863], [-2.502, 2.631, -6.892], [-1.269, 5.329, -6.904], [-6.259, 8.97, -6.871], [-7.524, 6.202, -6.892], [-2.571, 6.127, -6.812], [-6.261, 5.386, -6.839], [1.262, 4.438, -5.693], [-10.062, 7.146, -5.682], [-5.029, 7.138, -5.687], [-3.789, 4.41, -5.678], [-0.003, 3.587, -5.674], [-1.266, 4.441, -5.661], [-2.52, 3.554, -5.67], [-8.797, 8.003, -5.676], [-7.525, 7.139, -5.66], [-3.771, 7.984, -5.673], [-6.273, 8.018, -5.671], [-2.532, 7.106, -5.663], [-5.031, 6.224, -4.409], [-1.262, 1.784, -4.416], [0.001, 2.667, -4.411], [-3.78, 5.33, -4.419], [-6.287, 8.908, -4.403], [-7.548, 9.794, -4.411], [-2.521, 2.669, -4.403], [1.263, 1.786, -4.41], [-7.543, 6.229, -4.403], [-2.524, 6.22, -4.394], [-1.263, 5.34, -4.4], [-6.286, 5.34, -4.407], [-7.553, 7.121, -3.147], [-6.294, 8.011, -3.147], [-2.518, 7.121, -3.147], [-3.777, 4.451, -3.147], [-5.036, 7.121, -3.147], [-3.777, 8.011, -3.147], [-2.518, 3.561, -3.147], [-1.259, 4.451, -3.147], [-7.553, 10.682, -3.147], [-8.812, 8.011, -3.147], [0.0, 3.561, -3.147], [-1.259, 0.89, -3.147], [-6.294, 8.902, -1.888], [-7.553, 6.231, -1.888], [-3.777, 5.341, -1.888], [-2.518, 6.231, -1.888], [-6.294, 5.341, -1.888], [-5.036, 6.231, -1.888], [-1.259, 5.341, -1.888], [-2.518, 2.67, -1.888], [-8.812, 8.902, -1.888], [-7.553, 9.792, -1.888], [-1.259, 1.78, -1.888], [0.0, 2.67, -1.888], [-7.553, 7.121, -0.629], [-6.294, 8.011, -0.629], [-2.518, 7.121, -0.629], [-3.777, 4.451, -0.629], [-5.036, 7.121, -0.629], [-3.777, 8.011, -0.629], [-2.518, 3.561, -0.629], [-1.259, 4.451, -0.629], [-7.553, 10.682, -0.629], [-8.812, 8.011, -0.629], [0.0, 3.561, -0.629], [1.259, 4.451, -0.629], [-6.294, 8.902, 0.629], [-7.553, 6.231, 0.629], [-3.777, 5.341, 0.629], [-2.518, 6.231, 0.629], [-6.294, 5.341, 0.629], [-5.036, 6.231, 0.629], [-1.259, 5.341, 0.629], [-2.518, 2.67, 0.629], [-8.812, 8.902, 0.629], [-7.553, 9.792, 0.629], [-1.259, 1.78, 0.629], [0.0, 2.67, 0.629], [-7.553, 7.121, 1.888], [-6.294, 8.011, 1.888], [-2.518, 7.121, 1.888], [-3.777, 4.451, 1.888], [-5.036, 7.121, 1.888], [-3.777, 8.011, 1.888], [-2.518, 3.561, 1.888], [-1.259, 4.451, 1.888], [-7.553, 10.682, 1.888], [-8.812, 8.011, 1.888], [0.0, 3.561, 1.888], [1.259, 4.451, 1.888], [-6.294, 8.902, 3.147], [-7.553, 6.231, 3.147], [-3.777, 5.341, 3.147], [-2.518, 6.231, 3.147], [-6.294, 5.341, 3.147], [-5.036, 6.231, 3.147], [-1.259, 5.341, 3.147], [-2.518, 2.67, 3.147], [-8.812, 8.902, 3.147], [-7.553, 9.792, 3.147], [-1.259, 1.78, 3.147], [0.0, 2.67, 3.147], [-2.519, 7.119, 4.405], [-7.552, 7.132, 4.394], [-8.812, 8.016, 4.403], [-3.776, 8.008, 4.404], [-10.066, 7.119, 4.406], [-3.782, 4.449, 4.405], [-1.266, 4.438, 4.405], [-6.292, 8.018, 4.418], [-0.0, 3.562, 4.413], [-2.528, 3.554, 4.414], [1.264, 4.443, 4.412], [-5.037, 7.129, 4.41], [-7.536, 6.249, 5.665], [-7.55, 9.79, 5.671], [-6.299, 5.368, 5.669], [-2.534, 6.211, 5.662], [-3.79, 5.338, 5.673], [1.258, 1.793, 5.664], [-6.276, 8.941, 5.676], [-1.266, 5.341, 5.672], [-0.005, 2.645, 5.676], [-5.04, 6.211, 5.687], [-2.524, 2.644, 5.685], [-1.263, 1.786, 5.691], [-7.497, 7.225, 6.817], [-3.806, 7.968, 6.836], [-2.544, 7.148, 6.892], [-8.801, 8.023, 6.905], [-3.811, 4.381, 6.87], [-0.013, 0.037, 6.89], [-0.003, 3.608, 6.894], [-1.239, 4.361, 6.865], [-5.033, 7.175, 6.878], [-2.526, 3.539, 6.928], [1.252, 4.413, 6.928], [-6.262, 8.001, 6.953], [-2.492, 5.324, 8.324], [-8.659, 6.507, 8.43], [1.079, 2.565, 8.622], [-5.242, 4.576, 8.85], [-2.054, 2.191, 9.095], [-5.837, 7.418, 9.311], [-3.338, 4.044, 10.073], [-1.621, 6.424, 10.095], [-8.055, 8.046, 10.085], [-7.201, 9.178, 10.144], [0.039, 0.603, 10.413], [-3.677, 6.046, 10.491], [0.609, 3.801, 10.679], [-0.251, 2.63, 10.663], [-4.017, 7.984, 10.786], [-5.692, 5.644, 10.838], [-1.522, 4.474, 11.394], [-7.866, 6.214, 11.473], [-8.416, 9.261, 12.086], [-4.563, 3.97, 12.092], [-1.316, 1.616, 12.648], [-5.085, 6.96, 12.695], [-0.936, 5.824, 13.31], [-7.271, 7.588, 13.306], [-6.44, 8.781, 13.305], [-2.601, 3.455, 13.31], [-2.92, 5.467, 13.696], [-9.274, 7.21, 13.728], [1.33, 3.293, 14.114], [-4.924, 5.09, 14.118], [-3.238, 7.458, 14.118], [0.478, 2.102, 14.114], [-0.807, 3.94, 14.777], [-7.11, 5.718, 14.728], [-7.631, 8.708, 15.332], [-3.778, 3.416, 15.337]]}}], "notes_on_the_results": {"notes": ["the search could add or remove atoms at the chemical potentials given, as if from a reservoir, and the interface energy includes what that gained; had the two crystals been their only source, with pure elements left over, the same cells would give 4.10 J/m², or less if those elements reacted in turn"]}, "run_times": ["structure search with the learned potential PET-MAD (198 atoms): 1,550 s on 16 vCPUs (AMD EPYC).", "r²SCAN relaxation in our DFT code (198 atoms): 847 s on 16 vCPUs (AMD EPYC).", "r²SCAN single point in our DFT code (198 atoms): 371 s on 16 vCPUs (AMD EPYC)."]}